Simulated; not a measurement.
{"series": "on bare Cu(111): MCl₅ dissociates at its bond to Cl", "what_changes": "the central atom M", "about": "These values are gathered from the members' own records, and the series may have further members that aren't given here. A pair of members is compared in the methods that have both. The methods disagree on it if two put it in opposite orders, each by more than any stated margin, and it's otherwise too close to tell if one is within that margin. Signs are counted likewise. A percentage is null where the mean size is within the margin. Agreement between methods doesn't show that they're right.", "quantities": [{"quantity": "the barrier from the lowest earlier minimum on the surface to the saddle, in eV", "methods_and_checks": ["Plane-wave PAW DFT on slabs in the DFT code, with no zero-point terms. A learned potential proposed the structures, r²SCAN+rVV10 converged them, and any other method is a single point on those. This sort of step missed our check against measurements. Against 10 barriers from the gas to the dissociation of H₂, CH₄ and NH₃ on elemental metals, derived from experiments, r²SCAN+rVV10 was off by 0.34 eV on average (55% of their mean size), and too low in 9. Of 24 differences over 0.3 eV between those cases, r²SCAN+rVV10 had the right sign in 24, and was off by 0.26 eV (35%) on average. Most of the references are for a rigid face, where ours relaxes. That of H₂ on Ru is on the way in from the gas, where ours is a later saddle. No precursor was checked. RPBE has no dispersion term, so can put a state that dispersion binds, as it does a large adsorbed molecule, far too high. The methods' agreement is therefore also counted without it."], "members": [{"member": "Mo", "r²SCAN+rVV10": 0.26, "rev-vdW-DF2": 0.23, "RPBE": 0.2}, {"member": "Ta", "r²SCAN+rVV10": 0.2, "rev-vdW-DF2": 0.23, "RPBE": 0.21}, {"member": "W", "r²SCAN+rVV10": 0.22, "rev-vdW-DF2": 0.24, "RPBE": 0.21}], "agreement": {"margin": 0.03, "all methods but RPBE": {"on_each_member's_sign": {"agree": 3, "disagree": 0}, "on_each_pair's_order": {"agree": 0, "disagree": 0, "too_close_to_tell": 3}}, "all methods": {"on_each_member's_sign": {"agree": 3, "disagree": 0}, "on_each_pair's_order": {"agree": 0, "disagree": 0, "too_close_to_tell": 3}}, "rev-vdW-DF2 against r²SCAN+rVV10": {"on_each_member's_sign": {"agree": 3, "disagree": 0}, "on_each_pair's_order": {"agree": 0, "disagree": 0, "too_close_to_tell": 3}, "mean_difference": 0.00667, "mean_absolute_difference_as_percent_of_the_mean_size": 11.8, "mean_absolute_difference_in_changes_between_members_as_percent_of_their_mean_size": 100.0}, "RPBE against r²SCAN+rVV10": {"on_each_member's_sign": {"agree": 3, "disagree": 0}, "on_each_pair's_order": {"agree": 0, "disagree": 0, "too_close_to_tell": 3}, "mean_difference": -0.02, "mean_absolute_difference_as_percent_of_the_mean_size": 11.8, "mean_absolute_difference_in_changes_between_members_as_percent_of_their_mean_size": 116.7}}}, {"quantity": "the largest rise on the whole way from the reactants to the products, any desorption included, in eV", "methods_and_checks": ["Plane-wave PAW DFT on slabs in the DFT code, with no zero-point terms. A learned potential proposed the structures, r²SCAN+rVV10 converged them, and any other method is a single point on those. This sort of step missed our check against measurements. Against 10 barriers from the gas to the dissociation of H₂, CH₄ and NH₃ on elemental metals, derived from experiments, r²SCAN+rVV10 was off by 0.34 eV on average (55% of their mean size), and too low in 9. Of 24 differences over 0.3 eV between those cases, r²SCAN+rVV10 had the right sign in 24, and was off by 0.26 eV (35%) on average. Most of the references are for a rigid face, where ours relaxes. That of H₂ on Ru is on the way in from the gas, where ours is a later saddle. No precursor was checked. RPBE has no dispersion term, so can put a state that dispersion binds, as it does a large adsorbed molecule, far too high. The methods' agreement is therefore also counted without it."], "members": [{"member": "Mo", "r²SCAN+rVV10": 0.26, "rev-vdW-DF2": 0.23, "RPBE": 0.2}, {"member": "Ta", "r²SCAN+rVV10": 0.2, "rev-vdW-DF2": 0.23, "RPBE": 1.12}, {"member": "W", "r²SCAN+rVV10": 0.22, "rev-vdW-DF2": 0.24, "RPBE": 0.21}], "agreement": {"margin": 0.03, "all methods but RPBE": {"on_each_member's_sign": {"agree": 3, "disagree": 0}, "on_each_pair's_order": {"agree": 0, "disagree": 0, "too_close_to_tell": 3}}, "all methods": {"on_each_member's_sign": {"agree": 3, "disagree": 0}, "on_each_pair's_order": {"agree": 0, "disagree": 1, "too_close_to_tell": 2}}, "rev-vdW-DF2 against r²SCAN+rVV10": {"on_each_member's_sign": {"agree": 3, "disagree": 0}, "on_each_pair's_order": {"agree": 0, "disagree": 0, "too_close_to_tell": 3}, "mean_difference": 0.00667, "mean_absolute_difference_as_percent_of_the_mean_size": 11.8, "mean_absolute_difference_in_changes_between_members_as_percent_of_their_mean_size": 100.0}, "RPBE against r²SCAN+rVV10": {"on_each_member's_sign": {"agree": 3, "disagree": 0}, "on_each_pair's_order": {"agree": 0, "disagree": 1, "too_close_to_tell": 2}, "mean_difference": 0.283, "mean_absolute_difference_as_percent_of_the_mean_size": 145.6, "mean_absolute_difference_in_changes_between_members_as_percent_of_their_mean_size": 1633.3}}}, {"quantity": "the saddle's energy from the gas, in eV", "methods_and_checks": ["Plane-wave PAW DFT on slabs in the DFT code, with no zero-point terms. A learned potential proposed the structures, r²SCAN+rVV10 converged them, and any other method is a single point on those. This sort of step missed our check against measurements. Against 10 barriers from the gas to the dissociation of H₂, CH₄ and NH₃ on elemental metals, derived from experiments, r²SCAN+rVV10 was off by 0.34 eV on average (55% of their mean size), and too low in 9. Of 24 differences over 0.3 eV between those cases, r²SCAN+rVV10 had the right sign in 24, and was off by 0.26 eV (35%) on average. Most of the references are for a rigid face, where ours relaxes. That of H₂ on Ru is on the way in from the gas, where ours is a later saddle. No precursor was checked. RPBE has no dispersion term, so can put a state that dispersion binds, as it does a large adsorbed molecule, far too high. The methods' agreement is therefore also counted without it."], "members": [{"member": "Mo", "r²SCAN+rVV10": -3.57, "rev-vdW-DF2": -2.39, "RPBE": -0.62}, {"member": "Ta", "r²SCAN+rVV10": -1.41, "rev-vdW-DF2": -0.76, "RPBE": 1.12}, {"member": "W", "r²SCAN+rVV10": -2.59, "rev-vdW-DF2": -1.67, "RPBE": 0.2}], "agreement": {"margin": 0.03, "all methods but RPBE": {"on_each_member's_sign": {"agree": 3, "disagree": 0}, "on_each_pair's_order": {"agree": 3, "disagree": 0}}, "all methods": {"on_each_member's_sign": {"agree": 1, "disagree": 2}, "on_each_pair's_order": {"agree": 3, "disagree": 0}}, "rev-vdW-DF2 against r²SCAN+rVV10": {"on_each_member's_sign": {"agree": 3, "disagree": 0}, "on_each_pair's_order": {"agree": 3, "disagree": 0}, "mean_difference": 0.917, "mean_absolute_difference_as_percent_of_the_mean_size": 36.3, "mean_absolute_difference_in_changes_between_members_as_percent_of_their_mean_size": 24.5}, "RPBE against r²SCAN+rVV10": {"on_each_member's_sign": {"agree": 1, "disagree": 2}, "on_each_pair's_order": {"agree": 3, "disagree": 0}, "mean_difference": 2.76, "mean_absolute_difference_as_percent_of_the_mean_size": 109.2, "mean_absolute_difference_in_changes_between_members_as_percent_of_their_mean_size": 19.4}}}, {"quantity": "the adsorption energy, in eV", "methods_and_checks": ["Plane-wave PAW DFT on slabs in the DFT code, with no zero-point terms. A learned potential proposed the structures, r²SCAN+rVV10 converged them, and any other method is a single point on those. This sort of step missed our check against measurements. Against 10 barriers from the gas to the dissociation of H₂, CH₄ and NH₃ on elemental metals, derived from experiments, r²SCAN+rVV10 was off by 0.34 eV on average (55% of their mean size), and too low in 9. Of 24 differences over 0.3 eV between those cases, r²SCAN+rVV10 had the right sign in 24, and was off by 0.26 eV (35%) on average. Most of the references are for a rigid face, where ours relaxes. That of H₂ on Ru is on the way in from the gas, where ours is a later saddle. No precursor was checked. RPBE has no dispersion term, so can put a state that dispersion binds, as it does a large adsorbed molecule, far too high. The methods' agreement is therefore also counted without it."], "members": [{"member": "Mo", "r²SCAN+rVV10": -3.83, "rev-vdW-DF2": -2.62, "RPBE": -0.82}, {"member": "Ta", "r²SCAN+rVV10": -1.61, "rev-vdW-DF2": -0.99, "RPBE": 0.91}, {"member": "W", "r²SCAN+rVV10": -2.81, "rev-vdW-DF2": -1.91, "RPBE": -0.01}], "agreement": {"margin": 0.03, "all methods but RPBE": {"on_each_member's_sign": {"agree": 3, "disagree": 0}, "on_each_pair's_order": {"agree": 3, "disagree": 0}}, "all methods": {"on_each_member's_sign": {"agree": 1, "disagree": 1, "too_close_to_tell": 1}, "on_each_pair's_order": {"agree": 3, "disagree": 0}}, "rev-vdW-DF2 against r²SCAN+rVV10": {"on_each_member's_sign": {"agree": 3, "disagree": 0}, "on_each_pair's_order": {"agree": 3, "disagree": 0}, "mean_difference": 0.91, "mean_absolute_difference_as_percent_of_the_mean_size": 33.1, "mean_absolute_difference_in_changes_between_members_as_percent_of_their_mean_size": 26.6}, "RPBE against r²SCAN+rVV10": {"on_each_member's_sign": {"agree": 1, "disagree": 1, "too_close_to_tell": 1}, "on_each_pair's_order": {"agree": 3, "disagree": 0}, "mean_difference": 2.78, "mean_absolute_difference_as_percent_of_the_mean_size": 101.0, "mean_absolute_difference_in_changes_between_members_as_percent_of_their_mean_size": 22.1}}}, {"quantity": "the reaction energy, in eV", "methods_and_checks": ["Plane-wave PAW DFT on slabs in the DFT code, with no zero-point terms. A learned potential proposed the structures, r²SCAN+rVV10 converged them, and any other method is a single point on those. This sort of step missed our check against measurements. Against 10 barriers from the gas to the dissociation of H₂, CH₄ and NH₃ on elemental metals, derived from experiments, r²SCAN+rVV10 was off by 0.34 eV on average (55% of their mean size), and too low in 9. Of 24 differences over 0.3 eV between those cases, r²SCAN+rVV10 had the right sign in 24, and was off by 0.26 eV (35%) on average. Most of the references are for a rigid face, where ours relaxes. That of H₂ on Ru is on the way in from the gas, where ours is a later saddle. No precursor was checked. RPBE has no dispersion term, so can put a state that dispersion binds, as it does a large adsorbed molecule, far too high. The methods' agreement is therefore also counted without it."], "members": [{"member": "Mo", "r²SCAN+rVV10": -4.22, "rev-vdW-DF2": -2.87, "RPBE": -0.84}, {"member": "Ta", "r²SCAN+rVV10": -2.04, "rev-vdW-DF2": -1.3, "RPBE": 0.64}, {"member": "W", "r²SCAN+rVV10": -3.12, "rev-vdW-DF2": -2.21, "RPBE": -0.13}], "agreement": {"margin": 0.03, "all methods but RPBE": {"on_each_member's_sign": {"agree": 3, "disagree": 0}, "on_each_pair's_order": {"agree": 3, "disagree": 0}}, "all methods": {"on_each_member's_sign": {"agree": 2, "disagree": 1}, "on_each_pair's_order": {"agree": 3, "disagree": 0}}, "rev-vdW-DF2 against r²SCAN+rVV10": {"on_each_member's_sign": {"agree": 3, "disagree": 0}, "on_each_pair's_order": {"agree": 3, "disagree": 0}, "mean_difference": 1.0, "mean_absolute_difference_as_percent_of_the_mean_size": 32.0, "mean_absolute_difference_in_changes_between_members_as_percent_of_their_mean_size": 28.0}, "RPBE against r²SCAN+rVV10": {"on_each_member's_sign": {"agree": 2, "disagree": 1}, "on_each_pair's_order": {"agree": 3, "disagree": 0}, "mean_difference": 3.02, "mean_absolute_difference_as_percent_of_the_mean_size": 96.5, "mean_absolute_difference_in_changes_between_members_as_percent_of_their_mean_size": 32.1}}}]}